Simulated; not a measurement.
{"formula": "CsTlCdCl6", "space_group": "P312", "property": "refractive index and optical absorption", "method": {"name": "r²SCAN+rVV10 by independent particles, moved to HSE06's gap, without excitons, local fields, phonons or spin–orbit coupling", "program": "dft", "known_error": "In our tests on 54 crystals with direct gaps over 1.2 eV, it missed the refractive index measured below the gap by 3% on average, while Abbe numbers were about a quarter too high, and absorption near the edge was often only half the measured."}, "notes": ["If p, d or f levels of Tl form a band edge, spin–orbit coupling mixes them, which can brighten a weak or forbidden transition, though not one that parity forbids, and can shrink the spread between polarisations.", "The onsets share the error of HSE06's gap. In our tests on 31 oxides and halides of Zn, Cd, Ga, In, Ge, Sn or Sb, HSE06's gap was nearly always narrower than the measured one, by 0.55 eV on average.", "The remaining notes are on the crystal's structure and ground state.", "The gap of a halide in r²SCAN+rVV10 is typically 25 to 35% too narrow, by our tests."], "structure": {"cell": {"a": 6.744, "c": 7.731}, "sites": [["Cs", "1a", 0, 0, 0], ["Tl", "1d", "1/3", "2/3", 0.5], ["Cd", "1f", "2/3", "1/3", 0.5], ["Cl", "6l", 0.0026, 0.3705, 0.3049]], "relaxed_in": "r²SCAN+rVV10", "starting_structure": "a calculated one from the Alexandria database"}, "values": {"refractive_index_at_long_wavelengths": 1.73, "electronic_permittivity": 3.0, "refractive_index_at_589_nm": 1.77, "refractive_index_at_589_nm_by_polarisation": {"across c": 1.78, "along c": 1.77}, "birefringence_at_long_wavelengths": 0.008, "birefringence_at_589_nm": 0.011, "abbe_number": 24, "onset_of_direct_absorption_at_1_per_μm_eV": 3.94, "onset_above_band_gap_eV": 0.2, "onset_of_direct_absorption_at_10_per_μm_eV": 4.23, "direct_absorption_at_589_nm_per_μm": 0, "efficiency_of_an_ideal_solar_cell_0.5_μm_thick_by_direct_absorption_percent": 0.1}, "ground_state": {"method": "r²SCAN+rVV10", "program": "dft", "energy_above_hull_meV_per_atom": 34, "magnetic_order": "none"}, "notes_on_the_results": {"notes": ["Every transition is moved up by 0.83 eV, which makes the least direct gap 3.76 eV, as in HSE06. That is also its band gap, to within 0.02 eV.", "The transition across r²SCAN+rVV10's least direct gap, at Γ, is weak: its Kane energy 2|p|²/m is 0.03 eV, as a mean over polarisations (0.05 across c and 0.00 along c). That is summed over the 2 transitions within about 0.03 eV of the lowest. The first transition at that point whose mean Kane energy is 1 eV or more lies 0.40 eV higher.", "Some polarisation reaches 1 per μm at 3.91 eV, and at 4.09 eV all of them do, a spread of 0.18 eV. By axis, it is first reached at 3.91 eV across c and 4.09 eV along c.", "Up to 11 eV, the mean ε₂, smoothed by 0.1 eV, has 5 peaks, of which the lowest in energy and the most prominent are 1.7 at 4.4 eV, 4.3 at 6.0 eV, 1.1 at 7.1 eV and 4.4 at 9.0 eV."]}, "run_times": {"this_property": ["HSE06 single point with band energies (9 atoms, 48 k-points, bands at 4 k-points): 19 s on 16 vCPUs (AMD EPYC).", "r²SCAN+rVV10 single point with independent-particle optics (9 atoms, 81 k-points, 95 bands, k·p interpolation between the k-points): 73 s on 4 vCPUs (Intel Xeon).", "r²SCAN+rVV10 single point with independent-particle optics (9 atoms, 81 k-points, 1 k-point for the optics, 22 empty bands): 47 s on 4 vCPUs (Intel Xeon).", "Together these used 13 vCPU-minutes."]}}